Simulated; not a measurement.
{"formula": "Ca3Au2Zn3", "space_group": "Cmcm", "property": "Mössbauer parameters", "of": {"nucleus": "197Au"}, "method": {"name": "r²SCAN", "program": "dft", "known_error": "Those of linear gold(I) were 11 to 38% too small, and those of square-planar gold(III) up to 1.9 mm/s off, most of all where the measured one is near zero."}, "notes": ["Spin–orbit coupling is left out, which can move the gradients at and beside Au. In our tests it moved some heavy elements' by next to nothing, and Bi's in Bi₂Se₃ by over half.", "The line was fitted to shifts from −1.47 to +2.45 mm/s, so one outside that range may be further off."], "structure": {"cell": {"a": 4.399, "b": 10.659, "c": 15.315}, "sites": [["Ca", "4c", 0, 0.1282, 0.25], ["Ca", "8f", 0, 0.4113, 0.1053], ["Au", "8f", 0, 0.2948, 0.6041], ["Zn", "4c", 0, 0.8348, 0.25], ["Zn", "8f", 0, 0.1158, 0.0363]], "relaxed_in": "r²SCAN", "starting_structure": "a calculated one from the Alexandria database"}, "values": {"sites": {"Au": {"isomer_shift_mm_per_s": null, "quadrupole_splitting_mm_per_s": 1.34, "Vzz_1e21_V_per_m2": 11.7, "asymmetry": 0.72, "Vzz_axis": "towards a neighbouring Zn"}}}, "ground_state": {"method": "r²SCAN", "program": "dft", "energy_above_hull_meV_per_atom": 27, "magnetic_order": "none"}, "notes_on_the_results": {"notes": ["The parameters are for atoms at rest. Velocities are for the γ ray of 77.3 keV. The splitting has the sign of eQVzz, for the ground level's tabulated quadrupole moment Q of +547 mb (Stone, IAEA, INDC(NDS)-0833, 2021).", "At Au the isomer shift comes out as +5.50 mm/s.", "By Löwdin's projections in the DFT code, Au's d orbitals hold 9.73 electrons, and dxy + dx²−y² − (dxz + dyz)/2 − dz² is −0.01, with z along the axis of Vzz. These counts move charge from anions to cations, so they compare only between sites with like neighbours, and to about 0.03 electron. A positive imbalance makes Vzz more positive, but uneven p orbitals, which aren't counted, often outweigh it.", "The isomer shift is against a source in Pt, from the density at the nucleus by a straight line that is fitted to the measured shifts of 12 sites. It misses those by nearly a fifth of their range, so the shift isn't given as a value."]}, "run_times": {"this_property": ["r²SCAN single point with electric field gradients (16 atoms, 576 k-points): 3.4 min on 4 vCPUs (Intel Xeon).", "r²SCAN single point with electric field gradients on a coarser k-mesh as a check (16 atoms, 288 k-points): 1.7 min on 4 vCPUs (Intel Xeon).", "r²SCAN single point (16 atoms, 288 k-points): 21 s on 16 vCPUs (AMD EPYC).", "Together these used 26 vCPU-minutes."]}}